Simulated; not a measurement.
{"series": "Adatoms on TiN(111), with a full layer of O in the places of the next N, and H on one O in three", "what_changes": "the adatom", "about": "These values are gathered from the members' own records, and the series may have further members that aren't given here. A pair of members is compared in the methods that have both. The methods disagree on it if two put it in opposite orders, each by more than any stated margin, and it's otherwise too close to tell if one is within that margin. Signs are counted likewise. A percentage is null where the mean size is within the margin. Agreement between methods doesn't show that they're right.", "quantities": [{"quantity": "adsorption energy, in eV", "methods_and_checks": ["Plane-wave PAW in the DFT code. Sites and paths were searched on a learned potential that was corrected to each member's first method, and were converged in every semilocal one, while any hybrid's values are single points. An adsorption energy is from the clean slab and the free atom, and is negative where the atom binds. Against 26 measured adsorption energies of metal atoms, nearly all on metals, r²SCAN+rVV10's median error is 26% (0.53 eV; always guessing the measured median gives 15%), and it binds too strongly in 21. That misses our mark of 10%."], "members": [{"member": "Cu", "note": "Its own record lists a doubt, and the adatom is only metastable on the surface. A rearranged structure has an adsorption energy of -2.46 eV in r²SCAN+rVV10. Its lowest site has opened a bond of the surface's caps.", "r²SCAN+rVV10": -2.347, "rev-vdW-DF2": -1.978, "RPBE": -1.566}, {"member": "Mo", "note": "Its own record lists a doubt, and the adatom is only metastable on the surface. A rearranged structure has an adsorption energy of -3.90 eV in r²SCAN+rVV10. Its lowest site has opened a bond of the surface's caps.", "r²SCAN+rVV10": -3.03, "rev-vdW-DF2": -3.915, "RPBE": -2.66}, {"member": "Ru", "note": "Its own record lists a doubt, and the adatom is only metastable on the surface. A rearranged structure has an adsorption energy of -3.88 eV in r²SCAN+rVV10. Its lowest site has opened a bond of the surface's caps.", "r²SCAN+rVV10": -3.162, "rev-vdW-DF2": -3.588, "RPBE": -2.373}, {"member": "Rh", "note": "Its own record lists a doubt, and the adatom is only metastable on the surface. A rearranged structure has an adsorption energy of -4.50 eV in r²SCAN+rVV10. Its lowest site has opened a bond of the surface's caps.", "r²SCAN+rVV10": -2.589, "rev-vdW-DF2": -2.923, "RPBE": -1.873}, {"member": "Ir", "note": "Its own record lists a doubt, and the adatom is only metastable on the surface. A rearranged structure has an adsorption energy of -6.15 eV in r²SCAN+rVV10. Its lowest site has opened a bond of the surface's caps.", "r²SCAN+rVV10": -3.52, "rev-vdW-DF2": -3.722, "RPBE": -2.54}], "agreement": {"margin": 0.02, "all methods": {"on_each_member's_sign": {"agree": 5, "disagree": 0}, "on_each_pair's_order": {"agree": 8, "disagree": 2}}, "rev-vdW-DF2 against r²SCAN+rVV10": {"on_each_member's_sign": {"agree": 5, "disagree": 0}, "on_each_pair's_order": {"agree": 8, "disagree": 2}, "mean_difference": -0.296, "mean_absolute_difference_as_percent_of_the_mean_size": 15.1, "mean_absolute_difference_in_changes_between_members_as_percent_of_their_mean_size": 93.6}, "RPBE against r²SCAN+rVV10": {"on_each_member's_sign": {"agree": 5, "disagree": 0}, "on_each_pair's_order": {"agree": 8, "disagree": 2}, "mean_difference": 0.727, "mean_absolute_difference_as_percent_of_the_mean_size": 24.8, "mean_absolute_difference_in_changes_between_members_as_percent_of_their_mean_size": 44.3}}}]}